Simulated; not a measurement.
{"formula": "La2NiGa10", "space_group": "I4/mmm", "property": "surface energy and work function", "of": {"face": "(0 0 1)", "terminations": ["half a plane of La, with Ga at 1.40 Å beneath it as cut", "half a plane of La, with Ga at 1.04 Å beneath it as cut"]}, "method": {"name": "r²SCAN on a slab", "program": "dft", "known_error": "In our r²SCAN tests, work functions were 0.2 eV too low on average and up to 0.7 (37 faces of 16 crystals), and five elements' mean surface energies within 21% of measurement; compounds' are untested."}, "notes": ["The surface stress is rough: in our test on one face of a metal, it went from 0.8 to 1.9 N/m with the mesh and the thickness.", "The cut leaves half of one plane on each side, and a face that ends in a whole plane can have very different values.", "The cut breaks 42.4 La–Ga (3.24 to 3.54 Å) and 5.3 Ga–Ga (2.44 Å) bonds per nm², for the two new faces together.", "The slab's two sides differ, so its energy and stress are their means, and any pair of numbers is in the order of the terminations.", "The slab is bare and stoichiometric. A learned potential (PET-OMat) chose its cut and starting positions, from which r²SCAN relaxed it, with its middle held. A reconstruction may have been missed, and no other thickness was tried."], "values": {"mean_surface_energy_J_per_m2": 1.12, "work_function_eV": [3.14, 3.32], "mean_tensile_surface_stress_averaged_over_directions_N_per_m": 2.2, "outer_atoms_move_out_from_slab_middle_A": [{"La": -0.59}, {"La": -0.27}]}, "structure": {"cell": {"a": 4.342, "c": 26.095}, "sites": [["La", "4e", 0, 0, 0.1428], ["Ni", "2a", 0, 0, 0], ["Ga", "4d", 0, 0.5, 0.25], ["Ga", "4e", 0, 0, 0.3036], ["Ga", "4e", 0, 0, 0.397], ["Ga", "8g", 0, 0.5, 0.0484]], "relaxed_in": "r²SCAN", "starting_structure": "a calculated one from the Materials Project", "slab": {"atoms": 26, "thickness_A": 13.0, "surface_cell": {"a": 4.34, "b": 8.68, "gamma": 90.0}}}, "ground_state": {"method": "r²SCAN", "program": "dft", "energy_above_hull_meV_per_atom": 0, "magnetic_order": "none"}, "notes_on_the_results": {"notes": ["Another cut of this face gives 1.1 J/m², as the mean of its two sides.", "Another cut of this face gives 1.26 J/m²."]}, "run_times": {"this_property": ["The learned potential PET-OMat, first guess at the structure, which DFT may not use (13 atoms): 7 s on 4 vCPUs (AMD EPYC).", "The learned potential PET-OMat, screening and relaxations of candidate slabs, 4 runs: from 35 s (at most 112 atoms, 1 face) to 4.9 min (at most 112 atoms, 13 faces) on 16 vCPUs, summing to 8.6 min.", "r²SCAN relaxation in a fixed cell, 7 runs (cell with vacuum): from 19 s (13 atoms, 81 k-points, 7 steps) to 2.2 min (65 atoms, 18 k-points, 7 steps) on 16 vCPUs (AMD EPYC), summing to 8.5 min.", "r²SCAN single point, 10 runs: from 29 s (13 atoms, 845 k-points) to 2.2 min (39 atoms, 65 k-points, cell with vacuum) on 16 vCPUs (AMD EPYC), summing to 13 min.", "r²SCAN single point (13 atoms, 169 k-points, cell with vacuum): 41 s on 4 vCPUs (AMD EPYC).", "Together these used 8.2 vCPU-hours.", "These runs were for 7 cuts of its faces together."]}}